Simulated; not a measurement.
{"fragment": "CH3CCH", "formula": "C3H4", "face": "RhAl(110)", "about": "Part of a network of reactions for the thermal atomic layer deposition of RhAl on itself. The slab was cut from the crystal at rev-vdW-DF2's lattice (a = 2.990 Å), and is 6.4 Å thick, with its lowest 50% of atoms held and Al and Rh outermost. In rev-vdW-DF2 it had the lowest surface energy of 8 endings of 5 low-index faces that aren't polar, each in its smallest cell, at chemical potentials midway between those of the film's equilibria with its two neighbouring solids. In rev-vdW-DF2's tests of this slab with Cl, CO and an adatom, a finer k-mesh than the energies' moved an energy of adsorption by up to 0.04 eV (2.3%), a wider cell (where the site was the same) by 0.009 eV (0.5%), and more held layers by 0.06 eV (3.7%), where the percentages are of those energies' mean size.", "method": "Plane-wave PAW DFT. rev-vdW-DF2 made the structures and vibrations, from starts that learned potentials proposed, and r²SCAN+rVV10, optB88-vdW and RPBE are single points on those structures. optB88-vdW is close kin to rev-vdW-DF2, so their agreement shows little, and RPBE has no dispersion, so it binds large fragments too weakly. A star marks what is adsorbed. Each fragment is alone in its cell on a clean face, where a film that grows is crowded and rough. Energies are electronic, with no zero-point energy unless they say so. The slab is Al32Rh32, with its lowest 32 atoms held, in a cell of 1.01 nm² by 22.5 Å, with a dipole correction. Its k-mesh is 2×2 shifted for structures and 3×3 for energies, which are extrapolated from a Gaussian smearing of 0.2 eV. Each energy had a search for lower electronic states. rev-vdW-DF2's also tested for a magnet, and the other methods have spin only where it found one. Free molecules and solids were relaxed in rev-vdW-DF2 too, in cells and meshes of their own, and each method has one cutoff for them and the slab. Atoms count as bonded within 1.22 times the sum of their covalent radii plus 0.1 Å, and hollows of different stacking aren't told apart. Wavenumbers are with the slab held still, so by the reduced mass the stretch of a bond to one of its atoms is too low, by up to about half where that atom is much the lighter.", "search": "The learned potential PET-MAD relaxed 112 starts, which were made by docking it at random sites. It then tried 64 changes to the lowest. Another learned potential relaxed 144 more starts. DFT relaxed 3 of the proposed structures.", "known_errors": ["Against 9 binding energies of H, O and small molecules on Ru, Rh and Ir, derived from measurements, the mean absolute error was 0.33 eV (29% of the mean size) in rev-vdW-DF2, 0.49 (43%) in r²SCAN+rVV10, 0.33 (29%) in optB88-vdW and 0.29 (25%) in RPBE. In rev-vdW-DF2, all of them were too strong. RPBE's error is mostly that of NH₃ and two alkanes, which it binds too weakly or not at all. In rev-vdW-DF2, 7 differences between them of over 0.2 eV (0.61 on average) were 25% off, and 100% had the right sign. So rev-vdW-DF2 missed our pass mark (0.2 eV and 25%, with differences under 50% off and 85% right in sign). Trends between faces are barely tested. No measured case had a halogen, a precursor or a large ligand, or was on Mo or a compound.", "A random 75 early fragments were searched again, about three times as hard and from another seed. In rev-vdW-DF2 that found a state over 0.1 eV lower (3% of a mean formation energy) in 6 of them, by at most 0.8 eV. The larger ones among them had had about 50 to 65 starts on PET-MAD, where later ones have 112."], "adsorption_energy_eV": {"reaction": "CH3CCH(g) → CH3CCH*", "rev-vdW-DF2": -2.31, "r²SCAN+rVV10": -2.59, "optB88-vdW": -2.2, "RPBE": -1.45, "range": "1.14 eV, 53% of their mean size (0.39 eV without RPBE)", "signs": "agree"}, "formation_energy_eV": {"reaction": "3 CH4(g) → CH3CCH* + 4 H2(g)", "rev-vdW-DF2": 2.52, "r²SCAN+rVV10": 2.72, "optB88-vdW": 2.57, "RPBE": 3.52, "range": "1.00 eV, 35% of their mean size (0.20 eV without RPBE)", "signs": "agree"}, "desorption": {"about": "Whole, by detailed balance with an ideal gas, assuming that every collision sticks with no barrier, on 15 sites a nm². It may react sooner. The adsorbate's atoms vibrate harmonically on a rigid slab, with imaginary modes and those under 50 cm⁻¹ raised to that, which understates the entropy of what is loosely bound.", "°C": [200, 300, 400], "rev-vdW-DF2_zero_point_change_on_adsorbing_eV": 0.06, "free_energy_of_adsorption_at_10_Pa_eV": {"rev-vdW-DF2": [-1.0, -0.74, -0.48], "r²SCAN+rVV10": [-1.28, -1.02, -0.75], "optB88-vdW": [-0.89, -0.63, -0.36], "RPBE": [-0.14, 0.13, 0.39]}, "log10_rate_constant_per_s": {"rev-vdW-DF2": [-6.6, -2.4, 0.5], "r²SCAN+rVV10": [-9.6, -4.9, -1.6], "optB88-vdW": [-5.4, -1.4, 1.3], "RPBE": [2.6, 5.2, 6.9], "range": [12.2, 10.1, 8.5], "range_without_RPBE": [4.2, 3.5, 2.9]}}, "in_rev-vdW-DF2": {"bonded": "C to 2 Al and 1 Rh (×2)", "bonds_to_the_slab_Å": {"C1–Rh(s)": [2.12], "C1–Al(s)": [2.23, 2.23], "C3–Rh(s)": [2.13], "C3–Al(s)": [2.28, 2.28]}, "own_bonds_Å": {"C1–H2": 1.1, "C1–C3": 1.4, "C3–C4": 1.51, "C4–H5": 1.1, "C4–H6": 1.1, "C4–H7": 1.1}, "bader_charge_e": -1.07, "bader_charges_e": {"C1": -0.67, "H2": 0.05, "C3": -0.53, "C4": 0.03, "H5": 0.02, "H6": 0.0, "H7": 0.02}, "work_function_eV": {"clean": 5.05, "with_it": 4.53}, "d_band_centre_of_the_bonded_atoms_when_clean_eV": -1.61, "largest_move_of_a_slab_atom_Å": 0.07, "wavenumbers_cm-1": "91 121 187 265 275 353 390 619 827 921 995 1018 1140 1288 1343 1407 1427 2914 2976 2990 3005", "poses_and_their_eV_above_it_on_the_structures_mesh": [["C to 2 Al and 1 Rh (×2)", 0.0], ["C to 1 Al and 2 Rh (×2)", 0.32], ["C to 1 Al and 1 Rh (×2)", 0.41]], "structure_Å": "C1 0.00 0.00 1.41; H2 -0.43 0.30 2.38; C3 1.15 -0.81 1.47; C4 1.70 -1.20 2.82; H5 1.74 -2.29 2.92; H6 1.09 -0.78 3.65; H7 2.73 -0.83 2.93; Al(s) 1.45 0.88 -0.03; Al(s) -0.34 -1.66 -0.03; Rh(s) -1.17 0.83 -0.15; Rh(s) 2.28 -1.61 -0.14"}, "run_times": ["a search for a fragment's poses with the learned potential PET-MAD (71 atoms): 335 s on 16 vCPUs (Intel Xeon).", "relaxations with a learned potential, and not DFT (71 atoms): 16 s on one shared H100.", "rev-vdW-DF2 relaxation of a slab, 4 runs (64 to 71 atoms): 21 to 873 s each on 16 vCPUs (AMD EPYC, Intel Xeon).", "rev-vdW-DF2 single point on a slab, with a search for lower electronic states, 3 runs (64 to 71 atoms): 12 to 139 s each on 16 vCPUs (AMD EPYC).", "r²SCAN+rVV10 single point on a slab, with a search for lower electronic states, 2 runs (64 to 71 atoms): 55 to 73 s each on 16 vCPUs (AMD EPYC).", "optB88-vdW single point on a slab, with a search for lower electronic states, 2 runs (64 to 71 atoms): 19 to 33 s each on 16 vCPUs (AMD EPYC).", "RPBE single point on a slab, with a search for lower electronic states, 2 runs (64 to 71 atoms): 16 to 28 s each on 16 vCPUs (AMD EPYC).", "rev-vdW-DF2 force constants of an adsorbate by finite differences in the DFT code, 2 runs (71 atoms): 209 to 247 s each on 16 vCPUs (AMD EPYC, Intel Xeon)."]}